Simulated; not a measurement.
{"formula": "Ti2SbS6", "space_group": "C2/m", "property": "electric field gradients and quadrupole couplings", "method": {"name": "r²SCAN+rVV10", "program": "dft", "known_error": "In our tests on 74 crystals, 83 quadrupole couplings of various elements lay typically 10% from the measured ones, and within 25% four times in five, though small ones can be far off."}, "notes": ["The gradients are for atoms at rest. Vzz is the tensor's principal value of largest size. A coupling is the size of eQVzz/h, for the isotope's tabulated quadrupole moment Q (Stone, IAEA, INDC(NDS)-0833, 2021). A site's number counts its element's sites in the structure's order.", "Spin–orbit coupling is left out, which can move the gradients at and beside Sb. In our tests it moved some heavy elements' by next to nothing, and Bi's in Bi₂Se₃ by over half."], "caution": "Some of these results are doubtful; see the notes after them.", "values": {"sites": {"Ti": {"Vzz_1e21_V_per_m2": -1.54, "asymmetry": 0.04, "isotope": "49Ti", "quadrupole_coupling_size_MHz": 9.22, "highest_NQR_line_MHz": 1.98}, "Sb": {"Vzz_1e21_V_per_m2": 2.37, "asymmetry": 0.32, "Vzz_axis": "at 42° to its shortest bond (to S)", "isotope": "121Sb", "quadrupole_coupling_size_MHz": 31.2, "highest_NQR_line_MHz": 9.17}, "S1": {"Vzz_1e21_V_per_m2": 8.87, "asymmetry": 0.29, "isotope": "33S", "quadrupole_coupling_size_MHz": 14.9, "highest_NQR_line_MHz": 7.54}, "S2": {"Vzz_1e21_V_per_m2": -1.42, "asymmetry": 0.09, "isotope": "33S", "quadrupole_coupling_size_MHz": 2.38, "highest_NQR_line_MHz": 1.19}, "S3": {"Vzz_1e21_V_per_m2": -9.87, "asymmetry": 0.38, "isotope": "33S", "quadrupole_coupling_size_MHz": 16.6, "highest_NQR_line_MHz": 8.48}}}, "structure": {"cell": {"a": 15.763, "b": 3.486, "c": 7.182, "beta": 104.7}, "sites": [["Ti", "4i", 0.3262, 0, 0.6534], ["Sb", "2a", 0, 0, 0], ["S", "4i", 0.1677, 0, 0.1034], ["S", "4i", 0.1707, 0, 0.5824], ["S", "4i", 0.49, 0, 0.7353]], "relaxed_in": "r²SCAN+rVV10", "starting_structure": "a calculated one from the Alexandria database"}, "ground_state": {"method": "r²SCAN+rVV10", "program": "dft", "energy_above_hull_meV_per_atom": 46, "magnetic_order": "none"}, "notes_on_the_results": {"notes": ["By Löwdin's projections, Sb's p orbital along the axis of Vzz holds 0.79 electrons, and the two across it 0.81 each on average. These counts move charge from anions to cations, so they compare only between sites with like neighbours, and to about 0.03 electron. In our tests an imbalance of under 0.2 electron followed the gradient poorly.", "At Ti, S1, S2 and S3, a coarser mesh of k-points may change the gradient by up to a quarter, or by 0.04 × 10²¹ V/m² where it is small."]}, "run_times": {"this_property": ["r²SCAN+rVV10 single point with electric field gradients, 2 runs (9 atoms): 17 s (972 k-points) and 29 s (2,304 k-points) on 16 vCPUs (AMD EPYC).", "r²SCAN+rVV10 single point (9 atoms, 525 k-points): 13 s on 16 vCPUs (AMD EPYC).", "Together these used 16 vCPU-minutes."]}}